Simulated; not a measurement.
{"formula": "NbFeSn", "space_group": "F-43m", "property": "optical response and colour of a metal", "method": {"name": "r²SCAN", "program": "dft", "known_error": "In our tests on 21 metals, its reflectance near 633 nm missed the measured one by 4 percentage points in the median, but by 19 to 28 in copper, TiN and AuAl₂, and in an earlier test by 38 in VN."}, "notes": ["The spectrum is that of independent particles, without local fields or spin–orbit coupling. The free electrons' damping isn't calculated, but taken as 0.1 eV. The transitions between bands are smeared by 0.1 eV, and their lifetimes, which would smooth peaks and dips, are left out.", "A reflectance is a flat surface's at normal incidence, and the colour is that of its mirror reflection in daylight. They and ε are means over polarisations. The film is free-standing and has that mean ε, and the sunlight is AM1.5G. The sphere is far smaller than the wavelength, and a value for a range is a mean over photon energy.", "These are the figures of the magnetic order that is given, and can change much with that order. The plasma energy and colour can be far off if the moments are false.", "The lowest plasmon is taken as the first energy at which ε₁ rises through zero with an ε₂ under 2, or under 5 if that zero is sharp. The strongest peak of energy loss can lie far higher. Over 8 eV ε₁ often grazes zero, so the plasmon can be many eV wide, and another zero could have counted. Its energy hasn't been tested against measurement.", "The remaining notes are on the crystal's structure and ground state.", "r²SCAN puts the magnetic metals Cr, Fe and Co too low in energy beside many of their compounds, so one that has been made can seem unstable, most of all where that element is among its competing phases.", "r²SCAN can give a metal moments that are too large, or that the real one lacks, and can choose the wrong order."], "caution": "The crystal's structure or ground state is in some doubt; see the notes after the results.", "values": {"unscreened_plasma_energy_of_free_electrons_eV": 3.38, "lowest_plasmon_eV": 15.98, "interband_onset_eV": null, "reflectance_percent": {"450 nm": 50, "550 nm": 48, "633 nm": 49, "650 nm": 50}, "permittivity_at_633_nm": {"ε1": 15, "ε2": 21}, "interband_ε2": {"0.5 eV": 19, "0.75 eV": 9.7, "1 eV": 4.3, "1.25 eV": 8.1, "1.5 eV": 12, "2 eV": 21, "3 eV": 19, "5 eV": 12}, "colour_CIELAB": {"L*": 75, "a*": 2, "b*": -1, "C*": 2}, "sunlight_absorbed_by_an_opaque_piece_percent": 53, "daylight_through_a_10_nm_film_percent": 22, "absorption_of_a_small_sphere_in_water_um2_per_um3": {"400 to 700 nm": 8.8, "700 to 1350 nm": 3.1}, "mean_interband_ε2_from_800_to_2500_nm": 9.4}, "structure": {"cell": {"a": 6.034}, "sites": [["Nb", "4a", 0, 0, 0], ["Fe", "4c", 0.25, 0.25, 0.25], ["Sn", "4b", 0.5, 0.5, 0.5]], "relaxed_in": "r²SCAN", "starting_structure": "a calculated one from the Open Quantum Materials Database"}, "ground_state": {"method": "r²SCAN", "program": "dft", "energy_above_hull_meV_per_atom": 86, "magnetic_order": "ferrimagnetic"}, "notes_on_the_results": {"notes": ["The mean ε₁ first rises through zero at 0.85 eV, but with an ε₂ of 9.1 that is too damped to count as a plasmon. The lowest zero that is sharp, or has little loss, is the plasmon at 15.98 eV.", "Up to 8 eV, the mean ε₂ of the transitions between bands has a local peak of 22 at 2.8 eV. It is already over 1 at 0.3 eV, the lowest energy that is looked at, so no onset is given. A clear window, in which it stays under 1 just above the plasmon, is looked for only where the plasmon lies under 5 eV.", "Between 0.5 and 5 eV, a small sphere of it in water absorbs with its most prominent peak at 0.85 eV, where its cross-section for each volume is 8.7 μm² per μm³ and ε is 0.12 + 9.0i. By 5 eV that cross-section has risen further, to 46. The sphere's plasmon needs ε₁ near −3.5 and a small ε₂.", "The remaining notes are on the crystal's structure and ground state.", "Learned potentials relaxed some other structures of this formula and put them higher, and DFT didn't calculate them, so one may still be lower."]}, "run_times": {"this_property": ["r²SCAN single point with independent-particle optics (3 atoms, 16×16×16 k-mesh, 49 bands, k·p interpolation between the k-points, spin-polarised): 63 s on 4 vCPUs (AMD EPYC)."]}}